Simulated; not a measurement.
{"formula": "ZrGaSn", "space_group": "Cmcm", "property": "electric field gradients and quadrupole couplings", "method": {"name": "r²SCAN", "program": "dft", "known_error": "In our tests on 74 crystals, 83 quadrupole couplings of various elements lay typically 10% from the measured ones, and within 25% four times in five, though small ones can be far off."}, "notes": ["The gradients are for atoms at rest. Vzz is the tensor's principal value of largest size. A coupling is the size of eQVzz/h, for the isotope's tabulated quadrupole moment Q (Stone, IAEA, INDC(NDS)-0833, 2021).", "Spin–orbit coupling is left out, which can move the gradients at and beside Sn. In our tests it moved some heavy elements' by next to nothing, and Bi's in Bi₂Se₃ by over half."], "caution": "Some of these results are doubtful; see the notes after them.", "structure": {"cell": {"a": 4.113, "b": 14.953, "c": 4.026}, "sites": [["Zr", "4c", 0, 0.0932, 0.25], ["Ga", "4c", 0, 0.4464, 0.25], ["Sn", "4c", 0, 0.7521, 0.25]], "relaxed_in": "r²SCAN", "starting_structure": "a calculated one from the Alexandria database"}, "values": {"sites": {"Zr": {"Vzz_1e21_V_per_m2": -2.46, "asymmetry": 0.41, "isotope": "91Zr", "quadrupole_coupling_size_MHz": 10.5, "highest_NQR_line_MHz": 3.05}, "Ga": {"Vzz_1e21_V_per_m2": 6.49, "asymmetry": 0.64, "Vzz_axis": "along b", "isotope": "69Ga", "quadrupole_coupling_size_MHz": 26.8, "highest_NQR_line_MHz": 14.3}, "Sn": {"Vzz_1e21_V_per_m2": -13.4, "asymmetry": 0.23}}}, "ground_state": {"method": "r²SCAN", "program": "dft", "energy_above_hull_meV_per_atom": 57, "magnetic_order": "none"}, "notes_on_the_results": {"notes": ["By Löwdin's projections, Ga's p orbital along the axis of Vzz holds 0.70 electrons, and the two across it 0.83 each on average. These counts move charge from anions to cations, so they compare only between sites with like neighbours, and to about 0.03 electron. In our tests an imbalance of under 0.2 electron followed the gradient poorly.", "At Zr and Sn, a coarser mesh of k-points may change the gradient by up to a quarter, or by 0.04 × 10²¹ V/m² where it is small."]}, "run_times": {"this_property": ["r²SCAN single point with electric field gradients, 2 runs (6 atoms): 11 s (1,584 k-points) and 16 s (3,234 k-points) on 16 vCPUs (AMD EPYC).", "r²SCAN single point (6 atoms, 792 k-points): 25 s on 4 vCPUs (AMD EPYC).", "Together these used 8.9 vCPU-minutes."]}}